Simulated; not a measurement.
{"formula": "LuPuO4", "space_group": "P4/mmm", "property": "effective masses", "method": {"name": "r²SCAN without spin–orbit coupling or phonons, as the bare bands' conductivity masses, averaged over each edge's carriers at 300 K", "program": "The DFT code and BoltzTraP2 26.3.1", "known_error": "We have no test on magnets or on f bands, whose masses depend strongly on the functional."}, "notes": ["A carrier's mass is the harmonic mean over directions.", "The distance to the next band is the least at one k-point, among the states within 0.1 eV of the edge.", "A density-of-states mass is that of one band with both spins which would hold as many carriers.", "r²SCAN puts lutetium's filled 4f level too high, so it may form the valence top here or mix into it, where a real crystal's doesn't.", "The moments are held in their order, which a real crystal may have lost at 300 K. Another order, even of nearly the same energy, can halve or double a heavy mass.", "In reality an actinide's 5f bands are much changed by spin–orbit coupling and by correlation, which are left out, so the figures for any edge that is made of them are only a rough guide.", "The remaining notes are on the crystal's structure and ground state.", "A partly filled 5f shell has several states in r²SCAN, and a calculation can end in one that is up to 0.1 eV per atom above the lowest, with another gap and another ranking of the magnetic orders.", "r²SCAN puts the filled 5f levels of plutonium too high and the empty ones too low, so the real gap may be much wider than r²SCAN's, as it was by 1.5 to 2 eV in our tests of three dioxides.", "r²SCAN can choose the wrong magnetic order, or give one to a crystal that really has none."], "caution": "Some of these results are doubtful; see the notes after them.", "values": {"electron_mass_mₑ": 1.8, "electron_masses_by_direction_mₑ": {"in the ab plane": 1.6, "along c": 2.3}, "electron_density_of_states_mass_mₑ": 1.1, "effective_density_of_conduction_states_at_300_K_per_cm3": 3e+19, "conduction_bottom_at": "A", "distance_to_the_next_conduction_band_of_its_spin_eV": 0.13, "distance_to_the_conduction_bottom_of_the_other_spin_eV": 1.14, "hole_mass_mₑ": 1.0, "hole_masses_by_direction_mₑ": {"in the ab plane": 0.76, "along c": 3.2}, "hole_density_of_states_mass_mₑ": 0.81, "effective_density_of_valence_states_at_300_K_per_cm3": 1.8e+19, "valence_top_at": "M", "distance_to_the_next_valence_band_of_its_spin_eV": 0.21, "distance_to_the_valence_top_of_the_other_spin_eV": 0.05}, "structure": {"cell": {"a": 3.722, "c": 5.264}, "sites": [["Lu", "1a", 0, 0, 0], ["Pu", "1d", 0.5, 0.5, 0.5], ["O", "4i", 0, 0.5, 0.2576]], "relaxed_in": "r²SCAN", "starting_structure": "a calculated one, made by putting other elements into a structure from the Materials Project or the Crystallography Open Database and relaxing it with the learned potential PET-OMat"}, "ground_state": {"method": "r²SCAN", "program": "dft", "energy_above_hull_meV_per_atom": 0, "magnetic_order": "ferromagnetic", "kind_of_order_is_decided_in_this_method": false}, "notes_on_the_results": {"notes": ["The gap of these bands, 0.35 eV, is well under HSE06's, 1.33, so their edges may be other states than the real ones, or have other shapes.", "The remaining notes are on the crystal's structure and ground state.", "The ground state's moments on plutonium are the spins alone, without the orbital moments that spin–orbit coupling brings. The real moments on plutonium, and their order, may be quite different, or they may vanish.", "The magnetic order is undecided, since the lowest states are too close to rank with confidence.", "The gap depends on the order: in r²SCAN and on the same k-points, another state, with opposed spins and no net moment, has a gap that is 0.17 eV wider."]}, "run_times": {"this_property": ["r²SCAN single point with band energies, 2 runs (6 atoms, 512 k-points, spin-polarised): 53 s (bands at 84 k-points) and 58 s (bands at 135 k-points) on 4 vCPUs (Intel Xeon).", "r²SCAN single point with band energies, 3 runs (6 atoms, 512 k-points, spin-polarised): from 15 s to 21 s (both of those: bands at 320 k-points) on 16 vCPUs (Intel Xeon), summing to 56 s.", "BoltzTraP2, band interpolation and Boltzmann transport (6 atoms, 8 bands, 452 irreducible k-points): 9 s on 4 vCPUs (AMD EPYC).", "Together these used 23 vCPU-minutes."]}}